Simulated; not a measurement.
{"formula": "ScRuP", "space_group": "Pnma", "property": "Mössbauer parameters", "of": {"nucleus": "99Ru"}, "method": {"name": "r²SCAN", "program": "dft", "known_error": "In our tests its isomer shifts missed 11 measured ones by 0.06 mm/s on average, of a range of 1.9."}, "notes": ["The parameters are for atoms at rest. Velocities are for the γ ray of 89.4 keV. The coupling is eQVzz, for the excited level's tabulated quadrupole moment Q of +231 mb (Stone, IAEA, INDC(NDS)-0833, 2021).", "The isomer shift is against Ru metal, from the density at the nucleus by a straight line that is fitted to the measured shifts of 11 sites. Four of those are complex ions, which we calculated in salts of our own choice. We haven't compared this nucleus's calculated couplings with measured ones."], "structure": {"cell": {"a": 6.358, "b": 3.913, "c": 7.255}, "sites": [["Sc", "4c", 0.0192, 0.25, 0.1826], ["Ru", "4c", 0.1532, 0.25, 0.5617], ["P", "4c", 0.2831, 0.25, 0.8779]], "relaxed_in": "r²SCAN", "starting_structure": "a calculated one from the Open Quantum Materials Database"}, "values": {"sites": {"Ru": {"isomer_shift_mm_per_s": -0.36, "quadrupole_coupling_mm_per_s": 0.45, "Vzz_1e21_V_per_m2": 5.87, "asymmetry": 0.27, "Vzz_axis": "towards a neighbouring P"}}}, "ground_state": {"method": "r²SCAN", "program": "dft", "energy_above_hull_meV_per_atom": 57, "magnetic_order": "none"}, "notes_on_the_results": {"notes": ["By Löwdin's projections, Ru's d orbitals hold 7.52 electrons, and dxy + dx²−y² − (dxz + dyz)/2 − dz² is +0.17, with z along the axis of Vzz. These counts move charge from anions to cations, so they compare only between sites with like neighbours, and to about 0.03 electron. A positive imbalance makes Vzz more positive, but uneven p orbitals, which aren't counted, often outweigh it.", "The remaining notes are on the crystal's structure and ground state.", "The crystal lies 57 meV per atom above another structure of this formula, one from the Materials Project in space group P-62m."]}, "run_times": {"this_property": ["r²SCAN single point with electric field gradients (12 atoms, 1,008 k-points): 17 s on 16 vCPUs (Intel Xeon).", "r²SCAN single point with electric field gradients (12 atoms, 500 k-points): 44 s on 4 vCPUs (Intel Xeon).", "r²SCAN single point (12 atoms, 500 k-points): 64 s on 4 vCPUs (Intel Xeon).", "Together these used 12 vCPU-minutes."]}}